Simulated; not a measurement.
{"formula": "Sr2As6O11", "space_group": "P1", "property": "electronic permittivity and Born charges", "method": {"name": "HSE06 perturbation theory, with the ions held, on the structure from r²SCAN", "program": "dft", "known_error": "In our tests of HSE06 on 19 crystals without moments, the electronic permittivity was typically 2% from the measured one, and at worst 35% too low."}, "notes": ["The indices and the reflectance, at normal incidence, hold well below the gap and above the vibrations, and the polarisability is by Clausius and Mossotti's relation. A single permittivity is a mean over directions, and the single index and the reflectance follow from the mean electronic permittivity. The principal indices are listed lowest first, and the birefringence is their spread.", "Tensors have x along a and y in the plane of a and b, and a Born tensor is that of the atom at its site's listed position, with a row for each direction of the field. An element's sites are numbered in the structure's order.", "The structure's stability wasn't tested in HSE06.", "The remaining notes are on the crystal's structure and ground state.", "The gap in r²SCAN is typically 20 to 30% too narrow, by our tests."], "values": {"electronic_permittivity": 3.54, "refractive_index": 1.88, "principal_refractive_indices": [1.782, 1.91, 1.952], "birefringence": 0.17, "reflectance_below_the_gap": 0.094, "electronic_polarisability_Å3_per_formula_unit": 32.9, "electronic_permittivity_tensor": [[3.73, 0.07, -0.07], [0.07, 3.69, -0.11], [-0.07, -0.11, 3.21]], "born_charges_e": [{"site": "Sr1", "mean": 2.7, "tensor": [[2.44, -0.03, 0.07], [0, 2.55, 0.19], [0.04, -0.11, 3.12]]}, {"site": "Sr2", "mean": 2.65, "tensor": [[2.54, -0.13, -0.06], [0.01, 2.65, 0.03], [-0.12, -0.08, 2.75]]}, {"site": "As1", "mean": 2.62, "tensor": [[2.34, 0.24, -0.01], [0.38, 3.4, 0.19], [-0.53, 0.46, 2.12]]}, {"site": "As2", "mean": 2.52, "tensor": [[2.51, 0.09, -0.22], [0.88, 2.69, 0.01], [-0.11, 0.02, 2.37]]}, {"site": "As3", "mean": 2.61, "tensor": [[3.14, 0.39, -0.09], [-0.4, 2.7, -0.64], [0.14, -0.46, 1.99]]}, {"site": "As4", "mean": 2.88, "tensor": [[3.81, 0.47, 0.09], [0.6, 3.11, -0.04], [0.21, -0.29, 1.73]]}, {"site": "As5", "mean": 2.77, "tensor": [[3.26, 0.2, -0.01], [0.43, 3.06, 0.14], [-0.03, -0.29, 2.0]]}, {"site": "As6", "mean": 2.84, "tensor": [[3.19, 0.27, 0.1], [-0.28, 3.37, -0.82], [0.08, -0.48, 1.96]]}, {"site": "O1", "mean": -1.79, "tensor": [[-1.35, -0.16, 0.37], [-0.3, -1.78, 0.75], [0.38, 0.48, -2.23]]}, {"site": "O2", "mean": -2.05, "tensor": [[-1.82, -0.27, -0.47], [-0.65, -2.31, -1.02], [-0.49, -0.5, -2.03]]}, {"site": "O3", "mean": -1.74, "tensor": [[-2.13, 0.06, -0.76], [-0.68, -1.39, -0.3], [-0.78, 0.11, -1.7]]}, {"site": "O4", "mean": -1.97, "tensor": [[-2.81, 0.96, -0.65], [0.96, -1.75, -0.07], [-0.51, 0.02, -1.34]]}, {"site": "O5", "mean": -2.01, "tensor": [[-2.81, 0.94, -0.68], [0.88, -1.88, 0.11], [-0.49, 0.09, -1.35]]}, {"site": "O6", "mean": -1.97, "tensor": [[-1.99, 0.9, 0.31], [0.86, -1.99, -0.37], [1.02, -1.06, -1.94]]}, {"site": "O7", "mean": -1.77, "tensor": [[-1.46, -0.13, 0.01], [-0.2, -1.75, 0.71], [-0.03, 0.41, -2.1]]}, {"site": "O8", "mean": -2.01, "tensor": [[-1.38, -0.56, 0.48], [-0.12, -3.46, 0.32], [0.21, 0.81, -1.18]]}, {"site": "O9", "mean": -2.05, "tensor": [[-3.01, -1.22, 0.45], [-1.03, -1.55, 0.21], [0.34, 0.17, -1.61]]}, {"site": "O10", "mean": -2.14, "tensor": [[-3.05, -1.18, 0.6], [-1.02, -1.95, 0.15], [0.38, 0.06, -1.41]]}, {"site": "O11", "mean": -2.1, "tensor": [[-1.44, -0.83, 0.49], [-0.33, -3.72, 0.45], [0.3, 0.63, -1.15]]}]}, "structure": {"cell": {"a": 5.206, "b": 6.895, "c": 8.998, "alpha": 70.06, "beta": 84.93, "gamma": 82.23}, "sites": [["Sr", "1a", 0, 0, 0], ["Sr", "1a", 0.4536, 0.6241, 0.8458], ["As", "1a", 0.0386, 0.9151, 0.5452], ["As", "1a", 0.4752, 0.7053, 0.3458], ["As", "1a", 0.4963, 0.1886, 0.2569], ["As", "1a", 0.5069, 0.1588, 0.7162], ["As", "1a", 0.9704, 0.4447, 0.1708], ["As", "1a", 0.979, 0.4305, 0.6253], ["O", "1a", 0.0127, 0.6357, 0.9973], ["O", "1a", 0.1131, 0.9737, 0.7042], ["O", "1a", 0.2036, 0.7481, 0.2474], ["O", "1a", 0.2275, 0.2472, 0.1308], ["O", "1a", 0.233, 0.3357, 0.7656], ["O", "1a", 0.3563, 0.773, 0.5235], ["O", "1a", 0.5166, 0.9645, 0.893], ["O", "1a", 0.6258, 0.9482, 0.2361], ["O", "1a", 0.7089, 0.3353, 0.1018], ["O", "1a", 0.7331, 0.3168, 0.7689], ["O", "1a", 0.8899, 0.6741, 0.6577]], "relaxed_in": "r²SCAN", "starting_structure": "a guess, made by putting other elements into another crystal's structure, and relaxing or resizing it with learned potentials"}, "ground_state": {"method": "r²SCAN", "program": "dft", "energy_above_hull_meV_per_atom": 5, "magnetic_order": "none"}, "run_times": {"this_property": ["HSE06 single point (19 atoms, 12 k-points): 16 s on 16 vCPUs (AMD EPYC).", "HSE06 DFPT permittivity and Born charges with their ground state (19 atoms, 12 k-points, further k-points of its own for the field's response): 68 s on 16 vCPUs (AMD EPYC).", "Together these used 22 vCPU-minutes."]}}